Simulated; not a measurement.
{"material": "amorphous Ge₂₃Si₅Te₆₂Se₁₀", "nominal_atomic_percent": {"Ge": 23.0, "Se": 10.0, "Si": 5.0, "Te": 62.0}, "how_its_cells_were_made": "A learned potential (a NEP) cooled 6 melts of about 100 atoms (starting temperature 1200 K) at 0.7 K/ps, under 0.3 GPa, and another, PET-MAD, annealed them. VASP, in r²SCAN+rVV10 without spin, then relaxed each glass's atoms and volume at 0 K. The melts were cooled under a load, which was chosen to bring six trial glasses near their measured densities. So fast a quench leaves more disorder than a real glass has, and the composition may really crystallise or unmix.", "cell": "Number 2 of 6. One cell's values scatter about the glass's.", "atoms_in_the_cell": {"Ge": 23, "Se": 10, "Si": 5, "Te": 62}, "structure": {"method": "A learned potential's quench, last relaxed in r²SCAN+rVV10 by our DFT code.", "cubic_cell_side_angstrom": 15.108, "positions_angstrom": {"Ge": [[2.47, 10.86, 8.26], [4.2, 13.34, 5.92], [11.71, 4.98, 7.67], [6.47, 7.45, 2.52], [2.62, 13.74, 1.32], [13.17, 6.51, 13.97], [8.9, 6.77, 9.31], [5.82, 0.5, 0.49], [6.97, 0.86, 11.59], [10.97, 2.59, 7.37], [10.97, 12.65, 11.21], [2.92, 2.05, 13.18], [3.54, 7.29, 15.08], [11.38, 9.67, 13.6], [14.3, 8.04, 0.56], [8.96, 13.87, 2.14], [7.8, 12.7, 5.91], [6.01, 13.35, 14.63], [13.67, 4.15, 11.11], [5.26, 4.82, 4.02], [10.69, 9.22, 8.35], [14.34, 11.6, 0.54], [3.14, 1.48, 10.14]], "Se": [[1.01, 8.06, 4.97], [6.28, 14.44, 5.49], [13.31, 9.93, 12.18], [14.34, 4.15, 8.78], [2.64, 0.02, 11.97], [0.92, 10.32, 1.79], [14.12, 6.43, 2.39], [13.29, 4.18, 14.54], [15.09, 7.67, 8.28], [8.4, 9.05, 9.26]], "Si": [[12.97, 4.61, 1.65], [1.86, 7.27, 6.96], [7.36, 3.95, 7.36], [14.48, 1.87, 9.14], [14.18, 7.95, 6.19]], "Te": [[6.0, 7.07, 5.07], [4.22, 11.17, 4.47], [3.06, 8.39, 11.25], [2.68, 4.97, 0.79], [10.61, 0.09, 10.92], [8.72, 8.56, 1.88], [14.47, 12.51, 9.1], [8.36, 12.89, 8.47], [1.76, 8.73, 13.76], [1.43, 12.46, 3.36], [1.23, 2.18, 0.07], [8.09, 1.19, 1.64], [8.65, 2.11, 8.53], [2.34, 14.92, 5.01], [11.86, 0.93, 14.99], [3.78, 8.65, 7.85], [2.66, 4.91, 3.68], [9.93, 13.24, 4.46], [5.63, 5.15, 8.79], [12.94, 10.12, 5.72], [13.35, 12.49, 12.25], [14.91, 6.25, 12.02], [13.56, 13.2, 2.64], [4.08, 0.45, 2.48], [0.53, 11.65, 6.69], [7.36, 12.01, 1.31], [5.58, 2.24, 13.61], [10.46, 4.68, 1.72], [12.9, 5.85, 5.49], [2.76, 4.94, 6.82], [14.23, 2.86, 3.03], [10.72, 7.21, 13.17], [3.73, 12.11, 14.74], [11.54, 6.63, 9.84], [7.55, 5.24, 10.85], [0.68, 14.63, 14.89], [10.3, 2.75, 4.85], [11.08, 4.13, 11.17], [11.05, 11.97, 8.55], [4.48, 8.94, 1.7], [6.63, 10.39, 5.66], [9.63, 0.94, 13.34], [6.66, 13.3, 12.11], [12.21, 1.14, 3.77], [5.55, 0.96, 9.3], [14.4, 1.72, 11.66], [9.09, 5.81, 6.82], [1.27, 10.83, 10.59], [4.94, 10.38, 11.55], [10.26, 6.89, 3.43], [2.88, 3.84, 11.25], [6.83, 8.84, 13.11], [9.46, 11.38, 12.91], [4.12, 12.85, 8.49], [12.7, 0.65, 7.8], [10.2, 9.38, 5.74], [12.22, 9.82, 0.99], [6.3, 2.84, 5.38], [6.51, 4.97, 1.74], [1.51, 0.98, 8.17], [5.39, 6.57, 13.37], [11.31, 13.48, 0.81]]}}, "density": {"method": "The volume that VASP's r²SCAN+rVV10 gave after the learned potential's quench.", "known_error": "It was about 4% under the measured density in 32 chalcogenide glasses and films.", "g_per_cm3": 5.06}, "thermal_conductivity": {"method": "Calculated by the harmonic theory of Allen and Feldman, in r²SCAN+rVV10 without spin, by our plane-wave PAW DFT code. That relaxed the cell's atoms again at its volume, to 0.003 eV/Å, and found its force constants by perturbation theory, at 300 eV and Γ. They were interpolated to 4×4×4 wavevectors, with the long-ranged forces of the Born charges. A mode's diffusivity sums its couplings to the others by the heat flux, and we gave that sum's delta function a Gaussian's standard deviation of 0.3 meV, which is four spacings of the lower half of the modes. The modes have Bose–Einstein statistics, and the structure is frozen at every temperature. Anharmonicity, the long free paths of sound waves, any electrons' heat and a film's interfaces are left out.", "known_error": "It usually reads low, and it failed its check on changes. For about 35 chalcogenide glasses and films at room temperature, it gave a median of about 0.75 of the measured value, and 0.6 to 1.15 for eight in ten. Most bulk selenides read about 0.7, as did Ge₂Sb₂Te₅, the best-measured film, while one laboratory's films and two Te-rich glasses mostly read high. It followed the changes among bulk Ge–Ga–Se glasses, but among like tellurides it did worse than assuming none. Other temperatures are unchecked, and many such glasses soften or crystallise below 600 K.", "at_300_k_w_per_m_k": 0.115, "along_x_y_and_z_at_300_k_w_per_m_k": [0.129, 0.0919, 0.125], "by_temperature_w_per_m_k": {"100 K": 0.109, "150 K": 0.113, "200 K": 0.114, "250 K": 0.115, "300 K": 0.115, "400 K": 0.116, "500 K": 0.116, "600 K": 0.116}}, "dielectric_response": {"method": "Perturbation theory in r²SCAN+rVV10 by our DFT code, on one shifted k-point, with the ions' part from the harmonic modes at Γ. One soft mode can dominate that part in a cell.", "known_error": "These weren't checked against measurements, and defect levels in a quenched cell's gap can inflate them. In 99 chalcogenide cells the electronic constant was a median 6% above that of a method in VASP, and the static one 9%. In this cell, the program warned that the k-points may be too few for this response.", "electronic_dielectric_constant": 12.8, "static_dielectric_constant": 20.7, "mean_born_charges_e": {"Ge": 1.9, "Se": -1.62, "Si": 2.25, "Te": -0.62}}, "run_times": ["r²SCAN+rVV10 relaxation, perturbation theory with a field and Allen–Feldman sums in our DFT code (100 atoms): 3,100 s on 16 vCPUs (AMD EPYC)."]}